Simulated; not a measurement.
{"formula": "Ba5Er2Al2ZrO13", "space_group": "P6_3/mmc", "property": "lattice thermal conductivity", "of": {"temperature_K": 300}, "method": {"name": "harmonic phonons by finite displacements in r²SCAN", "program": "Our DFT code for the forces and phonopy 4.13 for the interpolation, with our own scripts for the force constants and sums", "known_error": "In our tests of r²SCAN, 11 of 136 crystals with a measured structure had an imaginary mode, and in 7 crystals whose lowest mode was at 20i to 73i cm⁻¹, VASP's lay within 9 cm⁻¹ of it."}, "notes": ["Our tests of these vibrations against measurement had no crystal with a partly filled 4f shell in the core.", "The remaining notes are on the crystal's structure and ground state.", "Er is calculated as trivalent, with its 4f electrons held in the core, so their moment and levels are left out. Its PAW file is pslibrary's, regenerated with an added f projector that was set by agreement with VASP.", "The gap in r²SCAN is usually too narrow, but the 4f levels that are left out, above all Pr's and Tb's, can really lie inside a wide gap, and make the real one narrower still."], "caution": "Some of these results are doubtful; see the notes after them.", "structure": {"cell": {"a": 5.951, "c": 24.916}, "sites": [["Ba", "2c", "1/3", "2/3", 0.25], ["Ba", "4e", 0, 0, 0.1374], ["Ba", "4f", "1/3", "2/3", 0.5417], ["Er", "4f", "1/3", "2/3", 0.1037], ["Al", "4f", "1/3", "2/3", 0.6808], ["Zr", "2a", 0, 0, 0], ["O", "2d", "1/3", "2/3", 0.75], ["O", "12k", 0.1627, 0.3254, 0.0503], ["O", "12k", 0.4949, 0.9898, 0.658]], "relaxed_in": "r²SCAN", "starting_structure": "a measured one from the Crystallography Open Database"}, "values": {"conductivity_W_per_m_K": null}, "ground_state": {"method": "r²SCAN", "program": "our DFT code", "energy_above_hull_meV_per_atom": 10, "magnetic_order_without_4f_moments": "none"}, "notes_on_the_results": {"notes": ["No conductivity was calculated, since the Boltzmann equation needs every phonon to be real.", "There are imaginary modes at 4 of the 4 wavevectors that were calculated. The lowest calculated mode is 111i cm⁻¹ at M. It has 92% of its kinetic energy on O. O moves furthest. So the crystal would distort at 0 K, unless zero-point motion prevents it. Heat can make such a structure stable, which harmonic phonons can't show."]}, "run_times": {"this_property": ["Our DFT code, r²SCAN single point, 76 runs: from 22 s (46 atoms, 72 k-points) to 5.2 min (92 atoms, 36 k-points) on 16 vCPUs, summing to 2.6 h.", "Our DFT code, r²SCAN DFPT permittivity and Born charges with their ground state (46 atoms, 50 k-points, 72-point k-mesh for the field's response in a reduced basis): 14 min on 16 vCPUs (AMD EPYC).", "phonopy, phonon spectrum and thermal properties from given force constants (46 atoms): 20 s on 4 vCPUs (Intel Xeon).", "phonopy, phonon density of states from given force constants (46 atoms): 4 s on 4 vCPUs (Intel Xeon).", "Together these used 45 vCPU-hours."]}}